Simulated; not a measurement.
{"formula": "CeAc3O6", "space_group": "R-3", "property": "refractive index and optical absorption", "method": {"name": "r²SCAN+U by independent particles, moved to HSE06's gap, without excitons, local fields, phonons or spin–orbit coupling", "program": "dft", "known_error": "We have no test on magnets, and in our tests on 54 other crystals with direct gaps over 1.2 eV, it missed the refractive index measured below the gap by 3% on average."}, "notes": ["Spin–orbit coupling, which is left out, splits a partly filled f shell, and may change the gap and this spectrum markedly.", "The onsets share the error of HSE06's gap. We have no test on such magnets, and in our tests on 44 magnetic insulators of 3d metals HSE06 missed the measured gap by 0.7 eV on average.", "The remaining notes are on the crystal's structure and ground state.", "In our tests on UO₂, CeO₂ and CeF₃, the gap in r²SCAN+U was about 1 to 3 eV too narrow (against the measured gaps in Chen and Kaltsoyannis, J. Phys. Chem. C 126, 11426, 2022; Lukens et al., Chemical Science, 2023; and Itoh et al., Journal of Luminescence, 2009).", "r²SCAN+U can choose the wrong magnetic order, or give one to a crystal that really has none."], "caution": "Some of these results are doubtful; see the notes after them.", "structure": {"cell": {"a": 10.584, "c": 12.31}, "sites": [["Ce", "3a", 0, 0, 0], ["Ce", "3b", 0, 0, 0.5], ["Ac", "18f", 0.0379, 0.2657, 0.2095], ["O", "18f", 0.0271, 0.1843, 0.874], ["O", "18f", 0.0302, 0.2158, 0.4069]], "relaxed_in": "r²SCAN+U (U = 1 eV on Ce)", "starting_structure": "a calculated one from the Alexandria database"}, "values": {"refractive_index_at_long_wavelengths": 1.9, "electronic_permittivity": 3.62, "refractive_index_at_589_nm": 1.94, "birefringence_at_long_wavelengths": 0.002, "birefringence_at_589_nm": 0.007, "abbe_number": null, "onset_of_direct_absorption_at_1_per_μm_eV": 3.33, "onset_above_band_gap_eV": 1.48, "onset_of_direct_absorption_at_10_per_μm_eV": 6.39, "direct_absorption_at_589_nm_per_μm": 0.042, "efficiency_of_an_ideal_solar_cell_0.5_μm_thick_by_direct_absorption_percent": 2.5}, "ground_state": {"method": "r²SCAN+U", "program": "dft", "energy_above_hull_meV_per_atom": 16, "magnetic_order": "ferromagnetic", "kind_of_order_is_decided_in_this_method": false}, "notes_on_the_results": {"notes": ["Every transition is moved up by 1.42 eV, which makes the least direct gap 1.87 eV, as in HSE06. That is also its band gap, to within 0.02 eV.", "The transition across r²SCAN+U's least direct gap, at Γ, is forbidden or nearly so: its Kane energy 2|p|²/m is under 0.01 eV. No transition at that point up to 3.0 eV higher has a mean Kane energy of 1 eV.", "Direct absorption that is under 1 per μm, but can still matter in a thick piece, begins at the least direct gap of 1.87 eV.", "Some polarisation reaches 1 per μm at 3.15 eV, and at 3.43 eV all of them do, a spread of 0.29 eV. By axis, it is first reached at 3.43 eV across c and 3.15 eV along c.", "Up to 9 eV, the mean ε₂, smoothed by 0.1 eV, has peaks of 0.22 at 3.7 eV and 4.4 at 7.7 eV.", "Light of 589 nm lies above the direct gap, so the index there is the real part of a complex one, which we haven't tested and which can change fast with the wavelength. The mean index rises by 0.0246 from 656 to 486 nm, for an Abbe number of 38.1, which doesn't count, since the crystal absorbs at or near those wavelengths.", "Sunlight (AM1.5G) offers 18.0 mA/cm² above the band gap of 1.86 eV, of which a film 500 nm thick on a mirror, with no reflection at its front, absorbs 1.8. With only the radiative loss of a perfect absorber with that gap, a film's efficiency would be 2.5%. That is as uncertain as the absorption near the edge.", "The shift exceeds the gap that it corrects, so the strength of the absorption near the edge is uncertain. Where that absorption is strong, the index is uncertain too, even at long wavelengths. In a magnet one shift for all transitions is crude, and those within an ion's own shell, which colour many such crystals, are missing. r²SCAN+U misplaces the f levels of Ce, so the transitions from or to them are unreliable.", "The remaining notes are on the crystal's structure and ground state.", "The magnetic order is undecided, since the lowest states are too close to rank with confidence."]}, "run_times": {"this_property": ["HSE06 single point with band energies (20 atoms, 3×3×3 k-mesh, bands at 1 k-point, spin-polarised): 7.4 min on 32 vCPUs (Intel Xeon).", "r²SCAN+U single point with independent-particle optics, 2 runs (20 atoms, 108 k-points, spin-polarised): 1.7 min (1 k-point for the optics, 121 empty bands) and 34 min (173 empty bands, k·p interpolation between the k-points) on 16 vCPUs.", "Together these used 14 vCPU-hours."]}}